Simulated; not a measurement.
{"formula": "Cu2Au5Ga", "space_group": "I4/mmm", "property": "electric field gradients and quadrupole couplings", "method": {"name": "r²SCAN", "program": "dft", "known_error": "These runs use's own PAW data, which differ from the ground state's."}, "notes": ["The gradients are for atoms at rest. Vzz is the tensor's principal value of largest size. A coupling is the size of eQVzz/h, for the isotope's tabulated quadrupole moment Q (Stone, IAEA, INDC(NDS)-0833, 2021). A site's number counts its element's sites in the structure's order.", "Spin–orbit coupling is left out, which can move the gradients at and beside Au. In our tests it moved some heavy elements' by next to nothing, and Bi's in Bi₂Se₃ by over half."], "caution": "Some of these results are doubtful; see the notes after them.", "structure": {"cell": {"a": 5.729, "c": 7.748}, "sites": [["Cu", "4c", 0, 0.5, 0], ["Au", "2a", 0, 0, 0], ["Au", "8f", 0.25, 0.25, 0.25], ["Ga", "2b", 0, 0, 0.5]], "relaxed_in": "r²SCAN", "starting_structure": "a calculated one from the Alexandria database"}, "values": {"sites": {"Cu": {"Vzz_1e21_V_per_m2": 2.12, "asymmetry": 0.27, "isotope": "63Cu", "quadrupole_coupling_size_MHz": 11.3, "highest_NQR_line_MHz": 5.71}, "Au1": {"Vzz_1e21_V_per_m2": -4.48, "asymmetry": 0.0, "Vzz_axis": "along c", "isotope": "197Au", "quadrupole_coupling_size_MHz": 59.2, "highest_NQR_line_MHz": 29.6}, "Au2": {"Vzz_1e21_V_per_m2": 10.9, "asymmetry": 0.31, "Vzz_axis": "at 13° to its shortest bond (to Ga)", "isotope": "197Au", "quadrupole_coupling_size_MHz": 145, "highest_NQR_line_MHz": 73.4}, "Ga": {"Vzz_1e21_V_per_m2": null}}}, "ground_state": {"method": "r²SCAN", "program": "dft", "energy_above_hull_meV_per_atom": 49, "magnetic_order": "none"}, "notes_on_the_results": {"notes": ["In 10²¹ V/m², Vzz comes out as −0.03 (asymmetry 0.00) at Ga. That isn't given as a value, since it changes much with the k-points.", "By Löwdin's projections in the DFT code, Au1's d orbitals hold 9.76 electrons, and dxy + dx²−y² − (dxz + dyz)/2 − dz² is +0.01, with z along the axis of Vzz; Au2's d orbitals hold 9.72 electrons, and dxy + dx²−y² − (dxz + dyz)/2 − dz² is +0.04, with z along the axis of Vzz. These counts move charge from anions to cations, so they compare only between sites with like neighbours, and to about 0.03 electron. A positive imbalance makes Vzz more positive, but uneven p orbitals, which aren't counted, often outweigh it.", "The gradient at Au1 and Au2 is less sure than the known error says. Those of linear gold(I) were 11 to 38% too small, and those of square-planar gold(III) up to 1.9 mm/s off, most of all where the measured one is near zero.", "At Cu, a coarser mesh of k-points may change the gradient by up to a quarter, or by 0.04 × 10²¹ V/m² where it is small."]}, "run_times": {"this_property": ["r²SCAN single point with electric field gradients (8 atoms, 15×15×15 k-mesh): 84 s on 4 vCPUs (Intel Xeon).", "r²SCAN single point with electric field gradients on a coarser k-mesh as a check (8 atoms, 1,536 k-points): 58 s on 4 vCPUs (Intel Xeon).", "r²SCAN single point (8 atoms, 9×9×9 k-mesh): 24 s on 4 vCPUs (AMD EPYC).", "Together these used 11 vCPU-minutes."]}}